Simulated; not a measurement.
{"formula": "CrTaF6", "space_group": "I4/mmm", "property": "surface energy and band edges", "of": {"face": "(1 1 2)", "termination": "0.5 F (out of 2 F), with half a plane of F at 0.18 Å, half a plane of CrTaF2 at 1.48 Å, half a plane of F at 2.78 Å, 1.5 F (out of 2 F) at 2.94 Å and F at 3.11 Å beneath it as cut"}, "method": {"name": "r²SCAN on a slab, with HSE06 for the band edges that are marked so", "program": "dft"}, "notes": ["The cut isn't flat, but goes round some atoms.", "The cut breaks 8.5 Cr–F (1.97 to 2.40 Å) bonds per nm², for the two new faces together.", "The slab is bare and stoichiometric. A learned potential (PET-OMat) chose its cut and starting positions, from which r²SCAN relaxed it, with its middle held.", "The values leave out spin–orbit coupling.", "The remaining notes are on the crystal's structure and ground state.", "The magnetic orders were compared without spin–orbit coupling, which is strong on Ta, and can change which is lowest.", "r²SCAN can choose the wrong magnetic order, or give one to a crystal that really has none.", "r²SCAN puts the magnetic metals Cr, Fe and Co too low in energy beside many of their compounds, so this crystal's energy above the hull may be too high."], "caution": "Some of these results are doubtful; see the notes after them.", "structure": {"cell": {"a": 5.647, "c": 8.63}, "sites": [["Cr", "2a", 0, 0, 0], ["Ta", "2b", 0, 0, 0.5], ["F", "4e", 0, 0, 0.2784], ["F", "8h", 0.2471, 0.2471, 0]], "relaxed_in": "r²SCAN", "starting_structure": "a calculated one from the Alexandria database", "slab": {"atoms": 96, "thickness_A": 17.6, "surface_cell": {"a": 7.99, "b": 11.76, "gamma": 90.0}}}, "values": {"surface_energy_J_per_m2": null, "ionisation_energy_eV": null, "electron_affinity_eV": null}, "ground_state": {"method": "r²SCAN", "program": "dft", "energy_above_hull_meV_per_atom": 108, "magnetic_order": "antiferromagnetic", "kind_of_order_is_decided_in_this_method": false}, "notes_on_the_results": {"notes": ["The slab, or the cell that it's set against, may not have kept the crystal's state of spins and orbitals, since the slab has under a quarter of that cell's gap. So its figures are unreliable, and none is given as a value.", "In r²SCAN+U (U = 1 eV on Cr) the crystal has a gap of 0.23 eV. Here it's relaxed and cut without the U, which our slabs keep only for closed shells, or for magnets with a clear gap. The slab's d or f electrons may still have settled in other orbitals than the crystal's, which isn't checked directly.", "The remaining notes are on the crystal's structure and ground state.", "The crystal's relaxation began in space group Fm-3m with 8 atoms in the primitive cell, and didn't keep that symmetry.", "The magnetic order is undecided, since the states that were compared may fill their orbitals differently.", "Against the structure on which the magnetic orders were first compared, the lowest one's relaxation strains the crystal by up to 5.0% and shifts atoms by up to 0.17 Å.", "Without a U, the gap in r²SCAN of a compound with moments on an open d shell can be several times too narrow."], "on_the_method": {"known_error": "None applies, since it gives no value."}}, "run_times": {"this_property": ["The learned potential PET-OMat, first guess at the structure, which DFT may not use (16 atoms): 12 s on 4 vCPUs (AMD EPYC).", "The learned potential PET-OMat, screening and relaxations of candidate slabs, 3 runs (at most 96 atoms): from 2.7 min (1 face) to 13 min (12 faces) on 16 vCPUs (AMD EPYC), summing to 20 min.", "r²SCAN relaxation in a fixed cell, 12 runs (spin-polarised, cell with vacuum): from 36 s (32 atoms, 16 k-points, 6 steps) to 24 min (96 atoms, 20 k-points, 11 steps) on 16 vCPUs, summing to 84 min.", "r²SCAN single point, 18 runs (spin-polarised): from 16 s (32 atoms, 25 k-points, cell with vacuum) to 8.4 min (64 atoms, 35 k-points, cell with vacuum) on 16 vCPUs, summing to 52 min.", "r²SCAN single point, 4 runs (spin-polarised): from 14 s (16 atoms, 100 k-points) to 39 s (32 atoms, 9 k-points, cell with vacuum) on 4 vCPUs (Intel Xeon), summing to 1.8 min.", "r²SCAN single point with band energies, 5 runs (spin-polarised, cell with vacuum): from 30 s (48 atoms, 25 k-points, bands at 17 k-points) to 13 min (80 atoms, 60 k-points, bands at 18 k-points) on 16 vCPUs, summing to 30 min.", "r²SCAN single point with band energies, 2 runs (16 atoms, bands at 1 k-point, spin-polarised): 11 s (32 k-points) and 14 s (64 k-points) on 4 vCPUs (Intel Xeon).", "HSE06 single point with band energies (16 atoms, 32 k-points, bands at 1 k-point, spin-polarised): 21 s on 16 vCPUs (Intel Xeon).", "HSE06 single point, 4 runs (spin-polarised, cell with vacuum): from 3.0 min (32 atoms, 9 k-points) to 7.5 min (64 atoms, 6 k-points) on 16 vCPUs, summing to 20 min.", "HSE06 single point (64 atoms, 6 k-points, spin-polarised, cell with vacuum): 8.2 min on 32 vCPUs (Intel Xeon).", "Together these used 60 vCPU-hours.", "These runs were for 5 cuts of its faces together."]}}